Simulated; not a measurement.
{"formula": "Au4SiP8", "space_group": "I4_1/a", "property": "electric field gradients and quadrupole couplings", "method": {"name": "r²SCAN", "program": "dft", "known_error": "These runs use's own PAW data, which differ from the ground state's."}, "notes": ["The gradients are for atoms at rest. Vzz is the tensor's principal value of largest size. A coupling is the size of eQVzz/h, for the isotope's tabulated quadrupole moment Q (Stone, IAEA, INDC(NDS)-0833, 2021). A site's number counts its element's sites in the structure's order.", "Spin–orbit coupling is left out, which can move the gradients at and beside Au. In our tests it moved some heavy elements' by next to nothing, and Bi's in Bi₂Se₃ by over half."], "values": {"sites": {"Au": {"Vzz_1e21_V_per_m2": 40.6, "asymmetry": 0.07, "Vzz_axis": "at 85° to its shortest bond (to P)", "isotope": "197Au", "quadrupole_coupling_size_MHz": 538, "highest_NQR_line_MHz": 269}, "Si": {"Vzz_1e21_V_per_m2": -0.072, "asymmetry": 0.0}, "P1": {"Vzz_1e21_V_per_m2": 6.77, "asymmetry": 0.52}, "P2": {"Vzz_1e21_V_per_m2": -7.35, "asymmetry": 0.34}}}, "structure": {"origin_choice": 2, "cell": {"a": 12.94, "c": 5.897}, "sites": [["Au", "16f", 0.0341, 0.0639, 0.6949], ["Si", "4a", 0, 0.25, 0.125], ["P", "16f", 0.0936, 0.1471, 0.36], ["P", "16f", 0.1599, 0.4722, 0.0938]], "relaxed_in": "r²SCAN", "starting_structure": "a guess, made by putting other elements into another crystal's structure, and relaxing or resizing it with learned potentials"}, "ground_state": {"method": "r²SCAN", "program": "dft", "energy_above_hull_meV_per_atom": 83, "magnetic_order": "none"}, "notes_on_the_results": {"notes": ["Among the atoms of Au, Vzz lies along 4 different directions.", "By Löwdin's projections in the DFT code, Au's d orbitals hold 9.67 electrons, and dxy + dx²−y² − (dxz + dyz)/2 − dz² is −0.07, with z along the axis of Vzz. These counts move charge from anions to cations, so they compare only between sites with like neighbours, and to about 0.03 electron. A positive imbalance makes Vzz more positive, but uneven p orbitals, which aren't counted, often outweigh it.", "The gradient at Au is less sure than the known error says. Those of linear gold(I) were 11 to 38% too small, and those of square-planar gold(III) up to 1.9 mm/s off, most of all where the measured one is near zero.", "The remaining notes are on the crystal's structure and ground state.", "At its size, the gap in r²SCAN is typically 20 to 40% too narrow, by our tests, and can be under half the real one."]}, "run_times": {"this_property": ["r²SCAN single point with electric field gradients (26 atoms, 81 k-points): 31 s on 4 vCPUs (Intel Xeon).", "r²SCAN single point (26 atoms, 81 k-points): 10 s on 16 vCPUs (AMD EPYC).", "Together these used 4.7 vCPU-minutes."]}}